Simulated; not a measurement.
{"formula": "FeRh4Zn2Sn", "space_group": "P4/mmm", "property": "optical response and colour of a metal", "method": {"name": "r²SCAN", "program": "dft", "known_error": "In our tests on 21 metals, its reflectance near 633 nm missed the measured one by 4 percentage points in the median, but by 19 to 28 in copper, TiN and AuAl₂, and in an earlier test by 38 in VN."}, "notes": ["The spectrum is that of independent particles, without local fields or spin–orbit coupling. The free electrons' damping isn't calculated, but taken as 0.1 eV. The transitions between bands are smeared by 0.1 eV, and their lifetimes, which would smooth peaks and dips, are left out.", "A reflectance is a flat surface's at normal incidence, and the colour is that of its mirror reflection in daylight. They and ε are means over polarisations. The film is free-standing and has that mean ε, and the sunlight is AM1.5G. The sphere is far smaller than the wavelength, and a value for a range is a mean over photon energy.", "These are the figures of the magnetic order that is given, and can change much with that order. The plasma energy and colour can be far off if the moments are false.", "The lowest plasmon is taken as the first energy at which ε₁ rises through zero with an ε₂ under 2, or under 5 if that zero is sharp. The strongest peak of energy loss can lie far higher. Over 8 eV ε₁ often grazes zero, so the plasmon can be many eV wide, and another zero could have counted. Its energy hasn't been tested against measurement.", "The remaining notes are on the crystal's structure and ground state.", "r²SCAN puts the magnetic metals Cr, Fe and Co too low in energy beside many of their compounds, so one that has been made can seem unstable, most of all where that element is among its competing phases.", "r²SCAN can give a metal moments that are too large, or that the real one lacks, and can choose the wrong order."], "values": {"unscreened_plasma_energy_of_free_electrons_eV": 4.14, "least_unscreened_plasma_energy_over_polarisations_eV": 3.94, "polarisation_of_plasmon_and_onset": "none, as they are those of the mean ε", "lowest_plasmon_eV": 13.79, "interband_onset_eV": null, "reflectance_percent": {"450 nm": 58, "550 nm": 54, "633 nm": 54, "650 nm": 54}, "permittivity_at_633_nm": {"ε1": 5.9, "ε2": 24}, "interband_ε2": {"0.5 eV": 31, "0.75 eV": 25, "1 eV": 25, "1.25 eV": 24, "1.5 eV": 23, "2 eV": 24, "3 eV": 16, "5 eV": 6.7}, "colour_CIELAB": {"L*": 79, "a*": 1, "b*": -3, "C*": 3}, "sunlight_absorbed_by_an_opaque_piece_percent": 44, "daylight_through_a_10_nm_film_percent": 19, "width_of_hyperbolic_range_eV": 0.0, "absorption_of_a_small_sphere_in_water_um2_per_um3": {"400 to 700 nm": 12, "700 to 1350 nm": 4.8}, "mean_interband_ε2_from_800_to_2500_nm": 25}, "structure": {"cell": {"a": 4.3, "c": 6.093}, "sites": [["Fe", "1a", 0, 0, 0], ["Rh", "4i", 0, 0.5, 0.2427], ["Zn", "1b", 0, 0, 0.5], ["Zn", "1c", 0.5, 0.5, 0], ["Sn", "1d", 0.5, 0.5, 0.5]], "relaxed_in": "r²SCAN", "starting_structure": "a calculated one from the Open Quantum Materials Database"}, "ground_state": {"method": "r²SCAN", "program": "dft", "energy_above_hull_meV_per_atom": 8, "magnetic_order": "ferromagnetic"}, "notes_on_the_results": {"notes": ["The free electrons' plasma energy is 4.14 eV (4.2 across c and 3.9 along c). The mean ε₁ first rises through zero at 0.81 eV, but with an ε₂ of 28 that is too damped to count as a plasmon. The lowest zero that is sharp, or has little loss, is the plasmon at 13.79 eV.", "The mean ε₂ of the transitions between bands is already over 1 at 0.3 eV, the lowest energy that is looked at, so no onset is given. A clear window, in which it stays under 1 just above the plasmon, is looked for only where the plasmon lies under 5 eV.", "The absorption of a small sphere of it in water has no strong, clear peak between 0.5 and 5 eV, but rises to 59 μm² per μm³ by 5 eV. The sphere's plasmon needs ε₁ near −3.5 and a small ε₂.", "From 2.47 eV to 2.63 eV, ε₁ is negative for one polarisation and positive for another, and that is the widest of several such stretches. But to count as hyperbolic it has to be larger in size than ε₂ in both, and no such range is 0.05 eV wide. Within that stretch it comes nearest at 2.58 eV, where ε is −2.2 + 23i across c and 2.8 + 25i along c."]}, "run_times": {"this_property": ["r²SCAN single point with independent-particle optics (8 atoms, 784 k-points, 196-point k-mesh for the optics, 127 bands, k·p interpolation between the k-points, spin-polarised): 2.6 min on 4 vCPUs (AMD EPYC)."]}}